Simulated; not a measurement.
{"formula": "Zn2GaO2N", "space_group": "Cmc2_1", "property": "point defect", "of": {"defect": "Tm on Zn's site"}, "method": {"name": "r²SCAN supercell at one k-point, searched from several starting structures in PBEsol, relaxed in VASP, given its energies by single points in our DFT code, corrected for its size, and set against HSE06's band edges, with the 4f electrons of Tm held in the core, as many as Tm³⁺ has", "program": "VASP 6.6.1 for the supercells' structures, with our DFT code for their energies, our DFT code for the band edges and the permittivity, and pydefect 0.10.1 for the correction", "known_error": "This sort of defect wasn't checked systematically, but donors' levels deeper than 0.1 eV were 0.4 eV from measured ones on average, and anion vacancies' 0.6 eV; any level at which the 4f shell of Tm gains or loses an electron is missing, and so is any charge that needs one; formation energies were 0.5 eV off for Schottky and Frenkel pairs, nearly all in halides, and a like calculation of neutral oxygen vacancies was 0.8 eV off. All those tests but the oxygen vacancies' had VASP's energies for the supercells, and not our DFT code's. The cells weren't relaxed again in our DFT code, which would usually change the energies only slightly."}, "notes": ["Charges from +1 to −1 were calculated, in a supercell of 72 atoms whose images lie 9.6 Å apart. There, at one mean-value k-point, away from Γ, VASP relaxed ten defect structures with PBEsol, and then, with r²SCAN, the best at each charge that the defect held. A relaxation stops, often at its first step in the second functional, once it is predicted to gain under 4 meV more in the first or 8 meV in the second, and that gain is counted. One that runs out of steps may have up to 50 meV left. The size correction (after Kumagai and Oba) uses a static permittivity of 9.2 to 10.6 by axis.", "The remaining notes are on the crystal's structure and ground state.", "The gap of an oxide of Zn, Cd, In or tetravalent Sn in r²SCAN is often half the real one."], "caution": "Some of these results are doubtful; see the notes after them.", "values": {"host_band_gap_eV": 2.64, "stable_charges": [1, 0], "further_charges_may_be_stable": true, "transition_levels": [{"charges": "+1/0", "above_valence_band_eV": 2.61, "below_conduction_band_eV": 0.03, "kind": "shallow donor"}], "formation_energy_with_fermi_level_at_valence_band_top_eV": {"+1": -0.73, "0": 1.88}, "formation_energy_with_fermi_level_in_mid_gap_eV": 0.59, "growth_for_these_energies": {"chemical_potentials_from_elements_at_0_K_eV": {"Tm": -5.14, "Zn": 0.0}, "in_equilibrium_with": ["the phases into which the crystal would decompose, in its place", "elemental Zn", "solid ZnO from the Materials Project", "solid ZnGaON from our own calculations", "solid Tm₃Ga₅O₁₂ from the Materials Project", "solid ZnGa₂O₄ from the Materials Project"]}}, "structure": {"cell": {"a": 9.607, "b": 5.59, "c": 5.229}, "sites": [["Zn", "8b", 0.1613, 0.1707, 0], ["Ga", "4a", 0, 0.3443, 0.4941], ["O", "8b", 0.1602, 0.1729, 0.6118], ["N", "4a", 0, 0.3433, 0.1331]], "relaxed_in": "r²SCAN", "starting_structure": "a calculated one from the Alexandria database"}, "ground_state": {"method": "r²SCAN", "program": "our DFT code", "energy_above_hull_meV_per_atom": 18, "magnetic_order": "none"}, "notes_on_the_results": {"notes": ["Aligned by the mean electrostatic potential, HSE06's valence-band top lies 0.74 eV below r²SCAN's, and its conduction-band bottom 0.33 eV above r²SCAN's, whose gap is 1.57 eV with the supercell's settings. Unless it is said below, a deep level stays put while those edges move, so its depth changes by that edge's shift.", "The formation energies and levels are from single points in our DFT code with r²SCAN, at the same k-point, on the structures that VASP relaxed: the perfect cell's and the defect's at a charge of +1. The elements' energies are our DFT code's too, as the chemical potentials are. The structures, the spins, the orbitals that decide which states count and the band masses are VASP's. So are r²SCAN's own gap and band edges above. Our DFT code holds the 4f electrons of Tm in the core too, with an f projector that was set by agreement with VASP.", "The level (+1/0) is shallow: no deeper state of its electron was found by a search that began in PBEsol, and a hydrogen-like model with a calculated band mass of 0.2 free-electron masses binds it by roughly 0.028 eV.", "At a charge of +1, it has 3 O at 2.10 to 2.13 Å and 1 N at 2.14 Å, where Zn had 1 N at 1.95 Å and 3 O at 2.02 Å.", "By these energies the crystal can't form from N₂ and O₂ at 1000 K and 1 bar (−1.03 eV for N and −1.10 eV for O), so, of the growths that its competing phases allow, the one that needs the least of those gases is taken, whether or not it is the best. These energies put the crystal 18 meV per atom above its competing phases of other formulas, which is within the functional's error, so it is taken as level with them, which narrows the chemical potentials' range or fixes them.", "The 4f electrons of Tm are held in the core, so any band edge, level or trapping that they would bring is left out. At a charge of −1 the extra electrons spread widely from each of the search's usual starting structures that settled in PBEsol, whose conduction band lies too low. So four distorted starting structures were relaxed again at a k-point where that band lies 1.26 eV higher. None gave a settled structure with those electrons localised in the gap. A DX centre isn't ruled out.", "With the Fermi level less than 0.73 eV above the valence-band top its energy is below zero, so it would form until it had pushed the Fermi level back.", "Only the nearest neighbours are listed, so longer bonds may be left out. HSE06 often makes so wide a gap too narrow, by a few tenths of an eV or, in the widest, by over 2 eV, so levels may lie further from one edge or both than is given, and one just inside the true gap may be missed. The edges' error also passes into the formation energies of charged states, and of those with a shallow or localised carrier."]}, "run_times": {"this_property": ["Our DFT code, r²SCAN single point, 2 runs: 18 s (12 atoms, 72 k-points) and 21 s (72 atoms, 1 k-point) on 4 vCPUs.", "Our DFT code, r²SCAN single point (72 atoms, 1 k-point, charged cell): 20 s on 16 vCPUs (Intel Xeon).", "Our DFT code, HSE06 single point (12 atoms, 64 k-points): 21 s on 16 vCPUs (AMD EPYC).", "Our DFT code, r²SCAN single point with band energies (12 atoms, 126 k-points, bands at 4 k-points): 10 s on 4 vCPUs (Intel Xeon Platinum 8375C).", "Our DFT code, r²SCAN DFPT Γ-point phonons, permittivity and Born charges with their ground state (12 atoms, 5×5×5 k-mesh, further k-points of its own for the field's response): 4.1 min on 4 vCPUs (Intel Xeon Platinum 8488C).", "pydefect, finite-size charge corrections, 9 runs: 2 to 3 s each on 4 vCPUs (AMD EPYC), summing to 23 s.", "Its runs, timed or not, include those on the perfect crystal, and any on an element, but not those behind its hull of competing phases."]}}